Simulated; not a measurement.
{"formula": "LiTaO3", "space_group": "R3c", "property": "a dopant's or impurity's charge states, levels and formation energy", "of": {"defect": "C on Li's site"}, "series": ["Guests on Li's site in LiTaO3 (R3c)", "C on Li's site in different crystals"], "results": {"r²SCAN": {"method": {"name": "r²SCAN supercell at one k-point, searched from several starting structures in PBEsol, corrected for its size, and set against HSE06's band edges, with the energies of the states that are stable or nearly so from a larger supercell of 190 atoms", "program": "VASP 6.6.1 for the supercells and the alignment of the band edges, and our DFT code for the host's permittivities, gap in HSE06 and competing phases, with our own scripts for the search, the relaxations and the size correction", "known_error": "As it's run here, against 16 measured levels of s and p elements on a site (12 in Si or Ge), this method was 0.09 eV off on average, or 7% of the gap (34% at worst), where guessing mid-gap is 31% off. That passed our mark. It gave no value for 2 more. The tests of the method as it's run here weren't blind: the calculation, and our rules for which values count, were refined after results on those cases had been seen, though nothing was fitted to them. Formation energies were checked only for 8 interstitial 3d metals in Si, and were 0.43 eV (16%) from measured ones on average, and mostly too low.", "formation_energies": "They are VASP's, all lowered by 0.19 eV, which is our DFT code's difference from it on single points at a charge of +3, each with its own elements. That is because VASP's PAW files here are lighter."}, "values": {"host_band_gap_in_HSE06_eV": 5.44, "stable_charges": [3, 1], "further_charges_may_be_stable": true, "transition_levels": [{"charges": "+3/+1", "above_valence_band_eV": 4.06, "below_conduction_band_eV": 1.38}], "formation_energy_with_fermi_level_at_valence_band_top_eV": {"+3": -6.97, "+2": -2.6, "+1": 1.14}, "formation_energy_with_fermi_level_in_mid_gap_eV": 1.18, "growth_for_these_energies": {"favours_the_defect": "most", "chemical_potentials_from_elements_at_0_K_eV": {"C": 0.0, "Li": -2.76}, "in_equilibrium_with": ["elemental C", "solid Li₂CO₃ from the Materials Project", "solid LiTa₃O₈ from the Materials Project"]}, "capture_of_a_carrier": {"charge_before": 1, "captures": "hole", "zero_phonon_line_eV": 3.74, "relaxation_energy_eV": null, "mean_phonon_energy_meV": null, "huang_rhys_factor": null, "classical_barrier_to_nonradiative_capture_eV": null, "emission_peak_if_radiative_eV": null, "emission_width_at_300_K_eV": null}}, "bader_charges": {"method": "Bader's partition of r²SCAN's density in our DFT code, on VASP's structures and spins, in units of e. They are usually much smaller than formal charges.", "by_the_cell's_charge": {"+3": {"guest": 2.34, "atom_that_it_replaces": 0.91, "nearest_neighbours": [{"element": "O", "count": 3, "mean_charge": -1.29, "in_the_perfect_crystal": -1.32}]}, "+1": {"guest": 1.22, "atom_that_it_replaces": 0.91, "nearest_neighbours": [{"element": "O", "count": 1, "mean_charge": -1.38, "in_the_perfect_crystal": -1.32}]}}}, "second_code": {"method": "Our DFT code repeated the stable states in r²SCAN as single points on VASP's structures and spins, with its own PAW files and its own energies of the elements. It then searched each for a lower electronic state, with the spin free and the atoms held. The structures, the band edges, any change in a larger supercell and any hydrogen-like estimate are taken from the first calculation, so those aren't checked.", "levels_above_valence_band": {"(+3/+1)": {"VASP_eV": 4.06, "dft_eV": 4.08, "difference_as_percent_of_the_gap": 0.5}}, "formation_energy_from_the_elements_in_mid_gap": {"VASP_eV": 4.13, "dft_eV": 3.94, "difference_as_percent": -4.6}, "search_by_charge": {"+3": "It found no state more than 0.05 eV lower.", "+1": "It found no state more than 0.05 eV lower."}}, "g0w0": {"method": "Our DFT code ran G₀W₀ from r²SCAN, without spin–orbit coupling, on the host's own cell, with a k-mesh of 3×3×3, and on the defect's closed shells, with the supercell's 80 sites and one k-point. A closed shell's quasiparticle gives the level with the atoms held, and our own code corrects that for the cell's size, taking its charge as a point. VASP's energy of the relaxation that follows is added where an electron leaves, and subtracted where one arrives. A level that takes several electrons at once is the mean of its steps. These levels weren't converged in the cell's size or checked against measurements, and a d or f level can depend strongly on the functional from which G₀W₀ starts.", "host's_gap_eV": 5.8, "levels": {"(+3/+1)": {"r²SCAN's_level_as_percent_of_HSE06's_gap": 75, "G₀W₀'s_level_above_its_valence_band_eV": 4.16, "as_percent_of_its_gap": 72, "steps": [{"from_charge": 3, "to_charge": 2, "G₀W₀'s_level_with_the_atoms_held_eV": 5.48, "r²SCAN's_relaxation_energy_eV": 0.58, "change_in_a_larger_supercell_eV": -0.13}, {"from_charge": 1, "to_charge": 2, "G₀W₀'s_level_with_the_atoms_held_eV": 0.44, "r²SCAN's_relaxation_energy_eV": 3.12, "change_in_a_larger_supercell_eV": -0.01, "doubt": "With the atoms held in the first supercell, the carrier may be mixed with its band, so this relaxation energy isn't settled, and the level is less sure."}]}}}}, "HSE06": {"method": {"name": "HSE06 supercell at one k-point, with the atoms relaxed from where r²SCAN left them after a search in PBEsol, and corrected for its size, with r²SCAN's changes of energy in a larger supercell of 190 atoms", "program": "Our DFT code, after the semilocal runs in VASP 6.6.1, with our own scripts for the search, the relaxations and the size correction", "known_error": "As it's run here, against 18 measured levels of s and p elements on a site (13 in Si or Ge), this method was 0.08 eV off on average, or 9% of the gap (36% at worst), and mostly too high, where guessing mid-gap is 32% off. That passed our mark. The tests of the method as it's run here weren't blind: the calculation, and our rules for which values count, were refined after results on those cases had been seen, though nothing was fitted to them."}, "values": {"host_band_gap_eV": 5.43, "stable_charges": null, "transition_levels": [{"charges": "+3/+1", "above_valence_band_eV": 4.2, "below_conduction_band_eV": 1.23}, {"charges": "+1/0", "above_valence_band_eV": null, "below_conduction_band_eV": null}]}}, "DD-RSH-CAM": {"method": {"name": "DD-RSH-CAM supercell at one k-point, with the atoms relaxed from where r²SCAN left them after a search in PBEsol, and corrected for its size, with r²SCAN's changes of energy in a larger supercell of 190 atoms", "program": "Our DFT code, after the semilocal runs in VASP 6.6.1, with our own scripts for the search, the relaxations and the size correction", "known_error": "As it's run here, against 16 measured levels of s and p elements on a site (13 in Si or Ge), this method was 0.10 eV off on average, or 10% of the gap (42% at worst), and mostly too high, where guessing mid-gap is 31% off. That passed our mark. It gave no value for 2 more. The tests of the method as it's run here weren't blind: the calculation, and our rules for which values count, were refined after results on those cases had been seen, though nothing was fitted to them."}, "values": {"host_band_gap_eV": 6.54, "stable_charges": null, "transition_levels": [{"charges": "+3/+1", "above_valence_band_eV": 4.96, "below_conduction_band_eV": 1.58}, {"charges": "+1/0", "above_valence_band_eV": null, "below_conduction_band_eV": null}]}}}, "agreement": "This defect has no settled list of stable charges in HSE06 or DD-RSH-CAM, so the functionals aren't compared on those, or on whether it has donor or acceptor levels. The one level that can be compared is (+3/+1): r²SCAN, HSE06 and DD-RSH-CAM put it 75%, 77% and 76% of the way up their gaps, and differ by 2% of the gap. Levels that aren't settled in HSE06 and DD-RSH-CAM are left out of this comparison, and may differ more. These results aren't independent: the hybrids start from r²SCAN's structures and spins, or from each other's, and try no other charge, and r²SCAN takes HSE06's band edges.", "formation_energy_from_the_elements_in_mid_gap": {"about": "The guest comes from its element at 0 K, and any atom that it replaces returns to its own, so no compound limits their chemical potentials. The Fermi level is in the middle of HSE06's gap, and each method has its own lowest charge there. The elements have r²SCAN's structures and magnetic orders in each method, but for weak moments and moves worth under 0.05 eV, and any change that r²SCAN found in a larger supercell is added in each. Unless it's noted otherwise, the r²SCAN and rev-vdW-DF2 values are VASP's, shifted by our DFT code's difference from it on single points in r²SCAN. The HSE06 value comes from the same code and supercells as its levels, with no dispersion forces. The rev-vdW-DF2 value comes from single points in VASP on r²SCAN's structures and spins, at each charge within 0.5 eV of the lowest in r²SCAN. HSE06's and rev-vdW-DF2's formation energies haven't been checked against measurements.", "r²SCAN": {"program": "VASP, shifted towards our DFT code", "charge": 3, "energy_eV": 3.94}, "HSE06": {"program": "our DFT code", "charge": 3, "energy_eV": 3.59, "by_charge_with_fermi_level_at_valence_band_top_eV": {"+3": -4.55, "+1": 3.85}}, "rev-vdW-DF2": {"program": "VASP, shifted towards our DFT code", "charge": 3, "energy_eV": 3.76}, "agreement": {"on_the_sign": "they agree", "spread_eV": 0.35, "spread_as_percent_of_the_mean_size": 9}}, "explaining_quantities": {"about": "These are for the first supercell, and the charges that came out stable, except those whose energy is only an estimate. Each functional relaxes from the last one's structure, and stops once it's predicted to gain under 8 meV more (16 in r²SCAN, after its first step), so distances may be a few hundredths of an Å off its own minimum, or still the last one's. One k-point can split bonds that should be equal, by as much as 6% for a soft centre in a narrow gap, and so a splitting of that size doesn't show a real distortion. A guest's move off its site may be false too. Orbitals are Kohn–Sham ones at the supercell's one k-point, which misses the band edges, and count from that functional's own valence-band top with no correction for the cell's charge, so they aren't transition levels. The nearest atoms needn't all be bonded.", "host_band_edges_on_r²SCAN's_structure_with_the_mean_potentials_aligned": {"r²SCAN": {"valence_band_top_eV": 0.0, "conduction_band_bottom_eV": 4.33}, "HSE06": {"valence_band_top_eV": -0.72, "conduction_band_bottom_eV": 4.71}}, "host_static_permittivity_in_r²SCAN_principal_values": [34.2, 39.5, 39.5], "r²SCAN": {"moments_and_shares": "within VASP's atomic spheres", "nearest_atoms_of_the_replaced_atom_Å": {"O": [2.03, 2.03, 2.03, 2.27, 2.28, 2.28]}, "by_charge": {"+3": {"nearest_atoms_Å": {"O": [1.3, 1.3, 1.31, 2.89, 2.9, 2.91]}, "guest_off_its_site_Å": 0.63, "largest_move_of_a_host_atom_Å": 0.63, "the_cell's_moment_μB": 0, "highest_filled_orbital": {"eV": 0.02, "percent_on_the_guest": 0}, "lowest_empty_orbital": {"eV": 4.26, "percent_on_the_guest": 6}}, "+1": {"nearest_atoms_Å": {"O": [1.19, 2.33, 2.38, 2.39, 2.49, 2.85]}, "guest_off_its_site_Å": 0.54, "largest_move_of_a_host_atom_Å": 0.35, "the_cell's_moment_μB": 0, "highest_filled_orbital": {"eV": 0.53, "percent_on_the_guest": 20}, "lowest_empty_orbital": {"eV": 4.29, "percent_on_the_guest": 6}}}}, "HSE06": {"moments_and_shares": "Hirshfeld's and Voronoi's, in our DFT code", "nearest_atoms_of_the_replaced_atom_Å": {"O": [2.04, 2.04, 2.05, 2.28, 2.28, 2.29]}, "by_charge": {"+3": {"is_settled": false, "nearest_atoms_Å": {"O": [1.29, 1.29, 1.3, 2.91, 2.91, 2.91]}, "guest_off_its_site_Å": 0.61, "largest_move_of_a_host_atom_Å": 0.66, "the_cell's_moment_μB": 0, "highest_filled_orbital": {"eV": 0.01, "percent_on_the_guest": 0}, "lowest_empty_orbital": {"eV": 5.42, "percent_on_the_guest": 4}}, "+1": {"is_settled": false, "nearest_atoms_Å": {"O": [1.16, 2.37, 2.41, 2.44, 2.52], "Ta": [2.87]}, "guest_off_its_site_Å": 0.57, "largest_move_of_a_host_atom_Å": 0.37, "the_cell's_moment_μB": 0, "highest_filled_orbital": {"eV": 0.45, "percent_on_the_guest": 20}, "lowest_empty_orbital": {"eV": 5.46, "percent_on_the_guest": 6}}}}, "DD-RSH-CAM": {"moments_and_shares": "Hirshfeld's and Voronoi's, in our DFT code", "nearest_atoms_of_the_replaced_atom_Å": {"O": [2.06, 2.06, 2.06, 2.28, 2.29, 2.3]}, "by_charge": {"+3": {"is_settled": false, "nearest_atoms_Å": {"O": [1.29, 1.29, 1.29, 2.9, 2.9, 2.91]}, "guest_off_its_site_Å": 0.6, "largest_move_of_a_host_atom_Å": 0.68, "the_cell's_moment_μB": 0, "highest_filled_orbital": {"eV": 0.02, "percent_on_the_guest": 0}, "lowest_empty_orbital": {"eV": 6.57, "percent_on_the_guest": 2}}, "+1": {"is_settled": false, "nearest_atoms_Å": {"O": [1.15, 2.39, 2.43, 2.48, 2.56], "Ta": [2.88]}, "guest_off_its_site_Å": 0.6, "largest_move_of_a_host_atom_Å": 0.37, "the_cell's_moment_μB": 0, "highest_filled_orbital": {"eV": 0.42, "percent_on_the_guest": 17}, "lowest_empty_orbital": {"eV": 6.61, "percent_on_the_guest": 4}}}}}, "structure": {"host": {"relaxed_in": "r²SCAN", "relaxed_by": "our DFT code", "cell": {"a": 5.137, "c": 13.801}, "sites": [["Li", "6a", 0, 0, 0], ["Ta", "6a", 0, 0, 0.2171], ["O", "18b", 0.0471, 0.3436, 0.286]], "starting_structure": "a measured one from the Crystallography Open Database"}, "defect_in_r²SCAN": {"supercell_vectors_Å": [[5.137, -8.898, 0.0], [-5.137, -8.898, 0.0], [-5.137, -2.966, -9.201]], "the_16_nearest_atoms_from_the_guest_by_charge_Å": {"+3": [["O", 1.3, -0.02, -0.01], ["O", -0.64, 1.13, -0.01], ["O", -0.67, -1.12, -0.01], ["O", 0.66, -1.48, 2.4], ["O", 0.96, 1.32, 2.4], ["O", -1.62, 0.17, 2.41], ["O", 1.0, -1.34, -2.38], ["O", 0.66, 1.53, -2.38], ["O", -1.66, -0.19, -2.39], ["O", -3.18, 0.07, -0.03], ["O", 1.64, 2.73, -0.02], ["O", 1.54, -2.79, -0.02], ["Ta", 0.11, 3.03, -1.12], ["Ta", -2.69, -1.42, -1.12], ["Ta", 2.57, -1.63, -1.12], ["Ta", 2.54, 1.56, 1.39]], "+1": [["O", 1.1, -0.04, -0.45], ["O", 0.15, -1.44, 1.82], ["O", -1.46, -1.8, -0.54], ["O", 0.49, 1.37, 1.89], ["O", -1.63, 1.8, -0.54], ["O", -2.12, 0.22, 1.88], ["Ta", 2.13, 1.68, 0.94], ["O", 1.1, 2.75, -0.44], ["O", 1.06, -2.79, -0.52], ["Ta", -0.53, -2.96, 0.84], ["O", 0.52, -1.31, -2.8], ["Ta", -0.53, 0.02, 3.11], ["O", 0.16, 1.54, -2.76], ["Ta", 2.16, -1.72, -1.67], ["Ta", -0.53, 3.01, -1.47], ["Li", 2.1, 1.57, -2.29]]}}}, "notes": {"on all the methods": ["Charges from +3 to +1 were calculated, in a supercell of 80 atoms whose images lie 10.3 Å apart. There, at one mean-value k-point, away from Γ, VASP relaxed 54 defect structures with PBEsol, and then, with r²SCAN, the best at each charge that the defect held. A relaxation stops, often at its first step in the second functional, once it is predicted to gain under 4 meV more in the first or 8 meV in the second (16 after its first step), and that gain is counted. One that runs out of steps may have up to 50 meV left. The size correction (after Kumagai and Oba) uses a static permittivity of 34 to 39 by axis. Of the structures in PBEsol, 36 began from random distortions, at charges of +3, +2 and +1. Where PBEsol left other forms near the best there, the lowest few were relaxed in r²SCAN too. Last, one in PBEsol began from the best structure of a nearby charge. That stage, with its finds carried to nearby charges, lowered the first supercell's own state by 0.20 eV at +2 and 0.34 eV at +1.", "Only the nearest neighbours are listed, so longer bonds may be left out.", "Every value leaves out spin–orbit coupling, which in r²SCAN narrows the host's gap by 0.12 eV (3%).", "The host was relaxed with its symmetry kept. On a coarser k-mesh that both codes took, VASP's gap with the supercell's PAW files differs from our DFT code's in HSE06 by −0.098 eV (−1.8%), and in DD-RSH-CAM by −0.198 eV (−3.0%). The conduction-band bottom is set by our DFT code's gap, so depths below it from VASP's cells would change by as much against VASP's own.", "DD-RSH-CAM's share of exact exchange comes from the electronic permittivity in r²SCAN, and wasn't made self-consistent. Fitted to the screening in the random-phase approximation on r²SCAN's bands, its inverse range is 1.42 Å⁻¹.", "The search can still miss a lower structure. In 91 settled defects of a random sample, twelve further random starting structures at each charge that they held lowered the least energy at some Fermi level by over 0.1 eV in 11, in r²SCAN's first supercell. The median of those falls was 0.4 eV (17% of the gap), and the largest 1.9 eV. Counting unstable charges too, 27 of 424 states fell by over 0.1 eV. This record's values include no such further random structures.", "At a charge of +2 and +1, the stage with random starts replaced the search's earlier state, for a gain of under 0.5 eV. That earlier state didn't go on to any larger supercell or hybrid, where it could be the lower. ", "To scale any error here, 0.1 eV is 1.8% of this crystal's gap in HSE06. The tests and other runs of ours that the methods' notes cite mostly used earlier builds of the programs."], "on r²SCAN": ["Aligned by the mean electrostatic potential, HSE06's valence-band top lies 0.72 eV below r²SCAN's, and its conduction-band bottom 0.38 eV above r²SCAN's, whose gap is 4.33 eV with the supercell's settings. Unless it is said below, a deep level stays put while those edges move, so its depth changes by that edge's shift.", "With r²SCAN, VASP also relaxed the states that are stable or nearly so in a larger supercell, of 190 atoms whose images lie 13.7 Å apart, and corrected them likewise. That changed their energies by +0.07 eV at +3, −0.06 eV at +2 and −0.07 eV at +1. The results include those changes, while the structures and the relaxation that follows a capture are the first cell's. Any other charge takes the change of the nearest one that was repeated. Counting from the valence-band top, the first cell alone gave (+3/+1) at 4.13 eV; (+1/0) not settled.", "The level (+3/+1) takes more than one electron at once (negative U), and there the charge +2 lies 0.32 eV higher. It isn't known whether the defect can turn negative.", "At a charge of +3, it has 3 O at 1.30 Å, where Li had 6 O at 2.04 to 2.28 Å (of which 3 O are now 2.90 Å away), and lies 0.6 Å off the site. At a charge of +1, it has 3 O at 1.19 to 2.39 Å, where Li had 6 O at 2.04 to 2.28 Å (of which 3 O are now 2.38 to 2.85 Å away), and lies 0.5 Å off the site.", "At a charge of +1 the defect can capture a hole from the valence-band top, which frees 3.74 eV. The atoms then move, by 7.4 amu^½ Å in mass-weighted distance. Any error in HSE06's gap passes into these energies. This capture is at the level (+2/+1), 3.74 eV above the valence-band top and 1.70 eV below the conduction-band bottom. That isn't among the levels above, since the state at a charge of +2 misses being stable by 0.32 eV where it comes nearest. In that state, with one unpaired electron and 64% of the atoms' spin on one C, it has 3 O at 1.38 Å, where Li had 6 O at 2.04 to 2.28 Å (of which 3 O are now 2.73 to 2.94 Å away), and lies 1.0 Å off the site. With the atoms held, the captured hole's level lies near its band as the supercell's own run has that, which needn't be at the edge from which these energies count. So it may be mixed with that band's states, which would weaken the forces, and the relaxation energy, the phonons' energy, the Huang–Rhys factor, the barrier and any emission aren't settled. The hole is taken from its band's edge, though by this method it first traps itself in this crystal, by 0.79 eV, which would lower the zero-phonon line by as much. In our tests of an earlier version of this method in GaN, emission peaks were 0.15 to 0.9 eV too low, or 4 to 26% of its gap.", "These further numbers aren't settled. With a calculated band mass of 1.6 free-electron masses, a hydrogen-like model would bind the electron at a charge of 0 by roughly 0.016 eV.", "No charge more negative than +1 was calculated. The defect may rearrange again to take more carriers, so which of those are stable isn't known.", "These numbers aren't settled, and are only for information. With the Fermi level at the valence-band top, the formation energy came out at 6.56 eV or less at a charge of 0. A bound isn't a run's energy, but that of the next charge with a weakly bound carrier added.", "O₂ is taken as no richer than at 1000 K and 1 bar, and all else is at 0 K. With the Fermi level less than 2.32 eV above the valence-band top its energy is below zero, so it would form until it had pushed the Fermi level back.", "In such a compound of Ta, HSE06's gap may be too wide as well as too narrow, and the levels' depths err with it. The edges' error also passes into the formation energies of charged states, and of those with a shallow or localised carrier.", "The chemical potentials rest on energies at 0 K in r²SCAN, by our DFT code, of the elements, the host and any competing phases, each relaxed within its symmetry and searched for lower magnetic states in small cells. Those phases were picked from lists of known and predicted crystals by earlier calculations and learned potentials' estimates, so one may have been missed. Unmeasured cells that seem to be only the host with a little of the guest weren't counted."], "on HSE06": ["Our DFT code then relaxed the perfect cell and four of the defect's structures in HSE06, on the same lattice. The perfect cell's atoms moved by up to 0.02 Å, which gained 0.08 eV, and the defect's structures were given the same moves beforehand. The valence-band top and the gap of 5.43 eV are HSE06's by our DFT code for the crystal's own cell, whose atoms were relaxed likewise, but on a k-mesh and with its symmetry kept. That narrowed the gap by 0.01 eV.", "The study in r²SCAN has these doubts. No charge more negative than +1 was calculated. The defect may rearrange again to take more carriers, so which of those are stable isn't known. The hybrid started only from its structures, so a level beside a charge of 0 isn't settled here either.", "At each structure's end our DFT code searched for a lower electronic state, with the net spin free. The atoms were held in that search, so it can miss a state that is lower only once they have moved. For the states that count it found none more than 0.03 eV lower.", "With r²SCAN, VASP also relaxed the states that are stable or nearly so in a larger supercell, of 190 atoms whose images lie 13.7 Å apart, and corrected them likewise. That changed their energies by +0.07 eV at +3, −0.06 eV at +2 and −0.07 eV at +1. HSE06 wasn't run in that cell, and its energies at those charges are given the same changes. Any other charge takes the change of the nearest one that was repeated.", "As the Fermi level rises through the gap, the defect's charge seems to go from +3 to +1, then 0. (+3/+1) lies 4.20 eV above the valence-band top and 1.23 eV below the conduction-band bottom. It takes more than one electron at once (negative U), and there the charge +2 lies 0.17 eV higher. (+1/0) isn't settled: at a charge of 0, its electron might trap itself in so polar a crystal, and no distortion that would trap it was calculated. It isn't known whether the defect can turn negative.", "Counting from the valence-band top, the study from r²SCAN's energies, in HSE06's gap of 5.44 eV on r²SCAN's structure, has (+3/+1) at 4.06 eV; (+1/0) not settled. Not all of that study's levels are settled.", "At a charge of +3, it has 3 O at 1.29 Å, where Li had 6 O at 2.05 to 2.29 Å (of which 3 O are now 2.91 Å away), and lies 0.6 Å off the site. At a charge of +1, it has 3 O at 1.16 to 2.41 Å, where Li had 6 O at 2.05 to 2.29 Å (of which 3 O are now 2.44 to 2.89 Å away), and lies 0.6 Å off the site.", "The defect's own relaxation in HSE06 gained 0.08 eV at +3, 0.03 eV at +2 and 0.08 eV at +1.", "The following capture's numbers are only for information, and aren't settled, since one of its two states isn't counted as stable. At a charge of +1 the defect can capture a hole from the valence-band top, which frees 4.03 eV. The atoms then move, by 7.6 amu^½ Å in mass-weighted distance, and give 3.95 eV to phonons, so the emission peaks at 0.08 eV. Of that relaxation, 0.36 eV is the correction for the cell's size, mostly for the ions' polarisation beyond it. The motion and its forces are only those within the cell. Any error in HSE06's gap passes into these energies. So this capture's relaxation probably includes a step from one well to another, which one pair of parabolas doesn't describe, and no phonon energy, Huang–Rhys factor, barrier or width is given. This capture is at the level (+2/+1), 4.03 eV above the valence-band top and 1.40 eV below the conduction-band bottom. That isn't among the levels above, since the state at a charge of +2 misses being stable by 0.17 eV where it comes nearest. In that state, with one unpaired electron and 56% of the atoms' spin on one C, it has 3 O at 1.37 Å, where Li had 6 O at 2.05 to 2.29 Å (of which 3 O are now 2.73 to 2.97 Å away), and lies 1.0 Å off the site.", "In such a compound of Ta, HSE06's gap may be too wide as well as too narrow, and the levels' depths err with it."], "on DD-RSH-CAM": ["Our DFT code then relaxed the perfect cell and four of the defect's structures in DD-RSH-CAM, on the same lattice. The perfect cell's atoms moved by up to 0.04 Å, which gained 0.30 eV, and the defect's structures were given the same moves beforehand. The valence-band top and the gap of 6.54 eV are DD-RSH-CAM's by our DFT code for the crystal's own cell, whose atoms were relaxed likewise, but on a k-mesh and with its symmetry kept. That narrowed the gap by 0.01 eV. DD-RSH-CAM's share of exact exchange falls from 100% at short range to 22% at long range, which is the inverse of the crystal's electronic permittivity, and is half way between at 0.3 Å. Where a band edge is made of d levels whose shell isn't full, DD-RSH-CAM's gap can be far too wide: by 1 to 3 eV in the monoxides from MnO to NiO (Liu et al., 2020, J. Phys.: Condens. Matter 32, 015502). In our tests it is 0.7 eV too wide in TiO₂, whose shell is empty, and in LiCoO₂, whose cobalt has no moment, it is 6.5 eV where HSE06 gives 4.2.", "The study in r²SCAN has these doubts. No charge more negative than +1 was calculated. The defect may rearrange again to take more carriers, so which of those are stable isn't known. The hybrid started only from its structures, so a level beside a charge of 0 isn't settled here either.", "At each structure's end our DFT code searched for a lower electronic state, with the net spin free. The atoms were held in that search, so it can miss a state that is lower only once they have moved. For the states that count it found none more than 0.03 eV lower.", "With r²SCAN, VASP also relaxed the states that are stable or nearly so in a larger supercell, of 190 atoms whose images lie 13.7 Å apart, and corrected them likewise. That changed their energies by +0.07 eV at +3, −0.06 eV at +2 and −0.07 eV at +1. DD-RSH-CAM wasn't run in that cell, and its energies at those charges are given the same changes. Any other charge takes the change of the nearest one that was repeated.", "As the Fermi level rises through the gap, the defect's charge seems to go from +3 to +1, then 0. (+3/+1) lies 4.96 eV above the valence-band top and 1.58 eV below the conduction-band bottom. It takes more than one electron at once, but there the charge +2 lies 0.02 eV higher, so near that a negative U isn't shown. (+1/0) isn't settled: at a charge of 0, its electron might trap itself in so polar a crystal, and no distortion that would trap it was calculated. It isn't known whether the defect can turn negative.", "Counting from the valence-band top, the study from r²SCAN's energies, in HSE06's gap of 5.4 eV, has (+3/+1) at 4.06 eV; (+1/0) not settled. That puts (+3/+1) 1.38 eV below HSE06's conduction-band bottom. Not all of that study's levels are settled.", "At a charge of +3, it has 3 O at 1.29 Å, where Li had 6 O at 2.06 to 2.29 Å (of which 3 O are now 2.92 Å away), and lies 0.6 Å off the site. At a charge of +1, it has 3 O at 1.15 to 2.43 Å, where Li had 6 O at 2.06 to 2.29 Å (of which 3 O are now 2.48 to 2.92 Å away), and lies 0.6 Å off the site.", "The defect's own relaxation in DD-RSH-CAM gained 0.32 eV at +3, 0.09 eV at +2 and 0.20 eV at +1.", "The following capture's numbers are only for information, and aren't settled, since one of its two states isn't counted as stable. At a charge of +1 the defect can capture a hole from the valence-band top, which frees 4.94 eV. The atoms then move, by 7.8 amu^½ Å in mass-weighted distance, and give 4.43 eV to phonons, so the emission peaks at 0.51 eV. Of that relaxation, 0.38 eV is the correction for the cell's size, mostly for the ions' polarisation beyond it. The motion and its forces are only those within the cell. Any error in DD-RSH-CAM's gap passes into these energies. So this capture's relaxation probably includes a step from one well to another, which one pair of parabolas doesn't describe, and no phonon energy, Huang–Rhys factor, barrier or width is given. This capture is at the level (+2/+1), 4.94 eV above the valence-band top and 1.61 eV below the conduction-band bottom. That isn't among the levels above, since the state at a charge of +2 misses being stable by 0.02 eV where it comes nearest. In that state, with one unpaired electron and 57% of the atoms' spin on one C, it has 3 O at 1.36 Å, where Li had 6 O at 2.06 to 2.29 Å (of which 3 O are now 2.74 to 3.02 Å away), and lies 1.0 Å off the site."]}, "run_times": ["HSE06 single point, with a search for lower states, in our DFT code, 2 runs (80 atoms): 491 to 527 s each on 8 vCPUs (AMD EPYC).", "HSE06 relaxation, with a search for lower states, in our DFT code, 5 runs (80 atoms): 509 to 1,465 s each on 8 vCPUs (AMD EPYC, Intel Xeon).", "HSE06 band edges of the host in our DFT code (10 atoms): 16 s on 16 vCPUs (AMD EPYC).", "HSE06 relaxation of the host's own cell in our DFT code (10 atoms): 72 s on 8 vCPUs (Intel Xeon).", "HSE06 band edges of the host in our DFT code (10 atoms): 183 s on 8 vCPUs (Intel Xeon).", "DD-RSH-CAM single point, with a search for lower states, in our DFT code, 2 runs (80 atoms): 1,015 to 1,283 s each on 8 vCPUs (AMD EPYC, Intel Xeon).", "DD-RSH-CAM relaxation, with a search for lower states, in our DFT code, 5 runs (80 atoms): 509 to 1,687 s each on 8 vCPUs (AMD EPYC, Intel Xeon).", "DD-RSH-CAM band edges of the host in our DFT code (10 atoms): 32 s on 16 vCPUs (AMD EPYC).", "DD-RSH-CAM relaxation of the host's own cell in our DFT code (10 atoms): 115 s on 8 vCPUs (AMD EPYC).", "DD-RSH-CAM band edges of the host in our DFT code (10 atoms): 120 s on 8 vCPUs (AMD EPYC).", "HSE06 single point of a reference in our DFT code, 2 runs (1 to 4 atoms): 10 to 24 s each on 8 vCPUs (AMD EPYC).", "r²SCAN single point, with a search for lower states, in our DFT code, 3 runs (80 atoms): 43 to 106 s each on 8 vCPUs (AMD EPYC, Intel Xeon).", "r²SCAN single point of a reference in our DFT code, 2 runs (1 to 4 atoms): 3 to 4 s each on 8 vCPUs (AMD EPYC).", "G₀W₀ of the host in our DFT code (10 atoms): 7 s on 16 vCPUs (AMD EPYC).", "G₀W₀ of a doped supercell in our DFT code, 2 runs (80 atoms): 56 to 142 s each on 16 vCPUs (AMD EPYC, Intel Xeon)."]}